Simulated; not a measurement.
{"formula": "Sc5Ag4Si6", "space_group": "Immm", "property": "plasma frequency and Fermi velocity", "method": {"name": "r²SCAN", "program": "The DFT code and BoltzTraP2 26.3.1", "known_error": "In our tests on 28 metals, its plasma frequencies missed the measured ones by 13% in the median and were mostly too high, most of all in the magnets Fe and FeSn, at 1.7 and 2.6 times the measured."}, "notes": ["BoltzTraP2 interpolated the bands from 967 irreducible k-points. The sums over the Fermi surface are at 300 K, without spin–orbit coupling. The plasma frequency is Drude's, unscreened. All electrons are taken to have one mean free path λ, which isn't calculated. Correlations that make electrons heavier are left out.", "These are the figures of the magnetic order that is given, and can change much with that order."], "caution": "The crystal's structure or ground state is in some doubt; see the notes after the results.", "values": {"plasma_frequency_eV": 2.46, "rms_fermi_velocity_1e5_m_per_s": 3.12, "resistivity_times_mean_free_path_1e-16_ohm_m2": 27.4, "lowest_plasma_frequency_eV": 1.94, "highest_plasma_frequency_eV": 2.77, "resistivity_times_mean_free_path_along_best_axis_1e-16_ohm_m2": 22.3, "resistivity_times_mean_free_path_along_worst_axis_1e-16_ohm_m2": 36.6, "spin_polarisation_of_current_percent": -5}, "structure": {"cell": {"a": 4.041, "b": 9.765, "c": 13.379}, "sites": [["Sc", "2a", 0, 0, 0], ["Sc", "4h", 0, 0.1689, 0.5], ["Sc", "4i", 0, 0, 0.2692], ["Ag", "8l", 0, 0.2711, 0.1701], ["Si", "4j", 0.5, 0, 0.4133], ["Si", "8l", 0, 0.3817, 0.3623]], "relaxed_in": "r²SCAN", "starting_structure": "a calculated one, made by putting other elements into a structure from the Materials Project or the Crystallography Open Database and relaxing it with the learned potential PET-OMat"}, "ground_state": {"method": "r²SCAN", "program": "dft", "energy_above_hull_meV_per_atom": 58, "magnetic_order": "ferromagnetic", "kind_of_order_is_decided_in_this_method": false}, "notes_on_the_results": {"notes": ["The plasma frequency is 2.77 eV along c, 2.58 along a and 1.94 along b, with a root mean square of 2.46.", "The resistivity times λ is 22.3 × 10⁻¹⁶ Ω m² along c, 26.8 along a and 36.6 along b, with a harmonic mean of 27.4.", "The mean plasma frequency is 1.69 eV for the majority spin and 1.79 eV for the minority spin, which add in squares. In these sums the two spins have 0.19 and 0.23 states per eV and atom, with root-mean-square velocities of 3.18 and 3.07 × 10⁵ m/s. With one relaxation time, the current's spin polarisation is 5%, in favour of the minority spin.", "The remaining notes are on the crystal's structure and ground state.", "The magnetic order is undecided, since the lowest states are too close to rank with confidence. DFT often gives a metal weak moments that the real one lacks, so this one's may not be real."]}, "run_times": {"this_property": ["r²SCAN single point with band energies, 8 runs (15 atoms, 375 k-points, spin-polarised): from 34 s (bands at 54 k-points) to 78 s (bands at 320 k-points) on 16 vCPUs (AMD EPYC), summing to 7.8 min.", "BoltzTraP2, band interpolation and Boltzmann transport, 4 runs (15 atoms, 10 bands): from 4 s (54 irreducible k-points) to 9 s (967 irreducible k-points) on 4 vCPUs (AMD EPYC), summing to 21 s.", "Together these used 2.1 vCPU-hours."]}}